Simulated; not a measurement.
{"formula": "PdTa3S6", "space_group": "P6_3/mcm", "property": "electric field gradients and quadrupole couplings", "method": {"name": "r²SCAN", "program": "dft", "known_error": "In our tests on 74 crystals, none a known magnet or with a U, 83 quadrupole couplings lay typically 10% from the measured ones, but small ones can be far off, and in four salts with nearly degenerate d orbitals Fe's Mössbauer splittings were mostly 1.6 to 3 times too large."}, "notes": ["The gradients are for atoms at rest. Vzz is the tensor's principal value of largest size. A coupling is the size of eQVzz/h, for the isotope's tabulated quadrupole moment Q (Stone, IAEA, INDC(NDS)-0833, 2021). A site's number counts its element's sites in the structure's order.", "Spin–orbit coupling is left out, which can move the gradients at and beside Ta. In our tests it moved some heavy elements' by next to nothing, and Bi's in Bi₂Se₃ by over half.", "The gradients are those of the magnetic state, whose order, uneven filling of the orbitals or slight distortion can give a site a gradient or an asymmetry that the structure's symmetry forbids. Where it makes a site's atoms differ, the largest is given. An NQR line leaves out the hyperfine field of that order, which would split it."], "caution": "Some of these results are doubtful; see the notes after them.", "values": {"sites": {"Pd": {"Vzz_1e21_V_per_m2": null}, "Ta1": {"Vzz_1e21_V_per_m2": -6.83, "asymmetry": 0.0, "isotope": "181Ta", "quadrupole_coupling_size_MHz": 524, "highest_NQR_line_MHz": 112}, "Ta2": {"Vzz_1e21_V_per_m2": -6.35, "asymmetry": 0.0, "isotope": "181Ta", "quadrupole_coupling_size_MHz": 487, "highest_NQR_line_MHz": 104}, "S": {"Vzz_1e21_V_per_m2": 4.87, "asymmetry": 0.48, "Vzz_axis": "towards a neighbouring Pd", "isotope": "33S", "quadrupole_coupling_size_MHz": 8.18, "highest_NQR_line_MHz": 4.24}}}, "structure": {"cell": {"a": 5.802, "c": 12.53}, "sites": [["Pd", "2b", 0, 0, 0], ["Ta", "2a", 0, 0, 0.25], ["Ta", "4c", "1/3", "2/3", 0.25], ["S", "12k", 0.338, 0, 0.1266]], "relaxed_in": "r²SCAN", "starting_structure": "a guess, made by putting other elements into another crystal's structure, and relaxing or resizing it with learned potentials"}, "ground_state": {"method": "r²SCAN", "program": "dft", "energy_above_hull_meV_per_atom": 15, "magnetic_order": "ferromagnetic", "kind_of_order_is_decided_in_this_method": false}, "notes_on_the_results": {"notes": ["In 10²¹ V/m², Vzz comes out as +0.4 (asymmetry 0.00) at Pd. That isn't given as a value, since it's what is left of large parts that cancel, on which our codes have disagreed.", "By Löwdin's projections, S's p orbital along the axis of Vzz holds 1.44 electrons, and the two across it 1.52 each on average. These counts move charge from anions to cations, so they compare only between sites with like neighbours, and to about 0.03 electron. In our tests an imbalance of under 0.2 electron followed the gradient poorly.", "At Ta1 and Ta2, a coarser mesh of k-points may change the gradient by up to a quarter, or by 0.04 × 10²¹ V/m² where it is small.", "The remaining notes are on the crystal's structure and ground state.", "The magnetic order is undecided, since the lowest states are too close to rank with confidence. DFT often gives a metal weak moments that the real one lacks, so this one's may not be real."]}, "run_times": {"this_property": ["r²SCAN single point with electric field gradients, 2 runs (20 atoms, spin-polarised): 38 s (324 k-points) and 53 s (605 k-points) on 16 vCPUs (AMD EPYC).", "r²SCAN single point (20 atoms, 400 k-points, spin-polarised): 40 s on 16 vCPUs (AMD EPYC).", "Together these used 35 vCPU-minutes."]}}